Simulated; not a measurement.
{"formula": "CsK2HgBr5", "space_group": "Immm", "property": "relaxed structure and formation energy", "method": {"name": "r²SCAN+rVV10", "program": "dft"}, "notes": ["A learned potential took the relaxation's first steps, and DFT finished it. No distortion of lower symmetry was looked for, except any that an order of spins or orbitals brings, so the crystal may be unstable against one.", "The values with spin–orbit coupling rest on a further run, with no atom moved. All the others leave it out.", "The hull is built from a list of measured and predicted phases of these elements, in the same method. Most of those were relaxed by a learned potential and then loosely by DFT, which in a few left the potential's cell as it was.", "A label such as Br1 counts that element's sites, in the structure's order.", "The formation energy is relative to bcc Cs, bcc K, solid Hg and solid Br₂.", "Our list of phases has no other structure of this formula, so none was compared.", "The gap of a halide in r²SCAN+rVV10 is typically 25 to 35% too narrow, by our tests."], "values": {"formation_energy_eV_per_atom": -1.503, "energy_above_hull_meV_per_atom": 36, "cohesive_energy_eV_per_atom": 2.7, "band_gap_eV": 1.8, "gap_is_direct": false, "least_direct_gap_eV": 1.99, "density_g_per_cm3": 4.11, "volume_Å3_per_atom": 36.38, "magnetic_order": "none", "formation_energy_with_spin_orbit_eV_per_atom": -1.498, "band_gap_with_spin_orbit_eV": 1.77, "least_direct_gap_with_spin_orbit_eV": 1.98, "dimensions_of_bonding": 3, "is_polar": false, "nearest_neighbours_Å": {"Hg–Br": 2.69, "K–Br": 3.18, "Cs–Br": 3.91}, "neighbours": {"Cs": "10 Br (2 at 3.91 and 8 at 3.92 Å)", "K": "7 Br (1 at 3.18, 2 at 3.23 and 4 at 3.50 Å)", "Hg": "6 Br (2 at 2.69 and 4 at 2.83 Å) [HgBr₆ octahedron, angles 86 to 94°]", "Br1": "2 Hg at 2.69 Å (180° apart), 2 K at 3.18 Å and 2 Cs at 3.91 Å", "Br2": "1 Hg at 2.83 Å, 3 K (1 at 3.23 and 2 at 3.50 Å) and 2 Cs at 3.92 Å"}, "lowest_mixture_of_other_formulas": [{"formula": "CsHgBr3", "space_group": "C2/c", "share_of_atoms": 0.556, "formation_energy_eV_per_atom": -1.186, "structure_is_from": "the Materials Project"}, {"formula": "KBr", "space_group": "Fm-3m", "share_of_atoms": 0.444, "formation_energy_eV_per_atom": -1.979, "structure_is_from": "the Materials Project"}], "energy_above_that_mixture_meV_per_atom": 36}, "structure": {"cell": {"a": 5.371, "b": 7.811, "c": 15.606}, "sites": [["Cs", "2a", 0, 0, 0], ["K", "4j", 0.5, 0, 0.2962], ["Hg", "2c", 0.5, 0.5, 0], ["Br", "2d", 0.5, 0, 0.5], ["Br", "8l", 0, 0.2483, 0.3677]], "relaxed_in": "r²SCAN+rVV10", "before_relaxation": {"source": "a calculated one from the Alexandria database", "space_group": "Immm", "cell": {"a": 5.514, "b": 8.037, "c": 15.883}, "sites": [["Cs", "2a", 0, 0, 0], ["K", "4j", 0.5, 0, 0.2955], ["Hg", "2c", 0.5, 0.5, 0], ["Br", "2d", 0.5, 0, 0.5], ["Br", "8l", 0, 0.2452, 0.3682]]}}, "notes_on_the_results": {"notes": ["Through its 6 Br, Hg shares corners with 2 Hg (Hg–Br–Hg 180°). That count leaves out Cs and K.", "No moments survive from a start with parallel spins.", "The band gap is indirect, from the zone-boundary point k = (0.5, 0.5, 0) to Γ. The least direct gap lies at Γ. Here k is in the reciprocal axes of the conventional cell."], "on_the_method": {"known_error": "On compounds with a large volume per atom in our tests, it missed measured formation enthalpies by 0.06 eV per atom and volumes by 1.7% on average. Its competing phases and elements may have used any of our builds. Put on one zero, their energies agreed within 0.13 meV per atom in nine of ten, but about one magnetic run in fifty ended in another state."}}, "run_times": {"relaxation_and_ground_state": ["The learned potential PET-MAD, first guess at the structure, which DFT may not use (9 atoms): 11 s on 4 vCPUs (AMD EPYC).", "r²SCAN+rVV10 single point, 2 runs (9 atoms, 24 k-points): 10 s and 17 s (spin-polarised) on 4 vCPUs (Intel Xeon).", "r²SCAN+rVV10 relaxation (9 atoms, 24 k-points, 5 steps): 19 s on 4 vCPUs (Intel Xeon).", "r²SCAN+rVV10 relaxation (9 atoms, 135 k-points, 2 steps): 8 s on 16 vCPUs (Intel Xeon).", "r²SCAN+rVV10 single point with band energies, 3 runs (9 atoms, 24 k-points): from 7 s (bands at 15 k-points) to 16 s (bands at 24 k-points) on 4 vCPUs, summing to 33 s.", "r²SCAN+rVV10+SOC single point with band energies (9 atoms, 24 k-points, bands at 10 k-points): 13 s on 16 vCPUs (Intel Xeon).", "Together these used 12 vCPU-minutes."]}}